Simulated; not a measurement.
{"step": "O–H → H on another O, sought towards the channel's middle, in a cell of charge +1", "site": "one of the stack's own O atoms", "place": "0.8 Å into the amorphous HfO₂ from interface 1, amorphous InGaZnO₄ under amorphous HfO₂", "stack": "amorphous HfO₂ on amorphous InGaZnO₄", "series": ["a proton's hop in amorphous HfO₂, towards the channel's middle, in a stack of amorphous HfO₂ on amorphous InGaZnO₄, by its depth at interface 1, amorphous InGaZnO₄ under amorphous HfO₂"], "model": "The clean cell has 260 atoms and is 11.0 × 11.0 Å in the plane. It repeats 14 Å of amorphous InGaZnO₄ and 12 Å of amorphous HfO₂, with no vacuum. The periodic stack has 14 Å of amorphous InGaZnO₄ and 12 Å of amorphous HfO₂, with two abrupt interfaces and no hydrogen. Both glasses were melted and quenched together, with walls to keep their cations from mixing, on the learned potential NEP89, and then annealed on the learned potential PET-MAD, while a restraint kept the layers from polarising along the normal. This one was chosen from 8 that r²SCAN relaxed, by their energies, gaps, built-in fields and odd coordinations. r²SCAN aged it by keeping whichever of 280 local disturbances lowered it, and relaxed its atoms and its period at a fixed area. It is one model of many possible local structures.", "method": "Plane-wave PAW DFT in our DFT code, with waves that fade out about a cutoff of 510 eV and end at 561, the one k-point (¼, ¼, ¼) and 0.01 eV of Gaussian smearing. A model of springs sketched routes for this step, with its possible partners and the sides from which they meet. A learned potential followed those, and proposed 4 routes. The meta-GGA r²SCAN took a single point at each one's top, and relaxed the ends of each, with all atoms free in a fixed lattice. It ran a climbing-image nudged elastic band of five inner images on 1 of them. The screened hybrid HSE06 then relaxed that route's ends and band again. The values in the double range-separated hybrid HISS are single points on HSE06's structures. A charge's periodic images are removed by this study's own solution of Komsa and Pasquarello's model for layered dielectrics. A band edge is the bulk's in the same functional, lined up by the potential in its layer. Every functional's start, top and end were solved with a search for lower electronic states. This is one step at one site of one model, and another mechanism can be lower. The energies have no vibrations, tunnelling or temperature.", "known_errors": "Against 10 measured activation energies of H₂'s reaction with dangling bonds and of the H's loss, with zero-point terms, HSE06 was 0.35 eV off on average (16% of their size). That missed our marks, but beat predicting no change between like cases. The others' mean misses were: HISS 0.36 eV (17%), r²SCAN 0.39 eV (18%). At the Si and Ge of a channel, its barriers counted from H₂ in the gas were on average 0.33 eV too low (21%), and its energies to free an H atom 0.48 eV too high (18%). Some of the measured barriers count from H₂ dissolved in the oxide, which could move that first error by 0.1 eV (6%) either way. Those are all in Si, SiGe, SiC or SiO₂, and no other material's, passivant's or step's energy was checked. In 162 cases drawn at random, a wider search from another seed found a top over 0.1 eV lower in r²SCAN for 11, by up to 1.05 eV (65% of its barrier). In 124 cases, VASP's r²SCAN barrier on the same structures differed by 0.01 eV on average (0.9%).", "notes": ["In HSE06 an atom over 5 Å away moves by over 0.4 Å between the ends, so the energies may include a change in the stack itself.", "In r²SCAN another route's end, with the products placed otherwise, lies 0.15 eV under this one's, so the barrier from there is that much higher.", "The two paths differ in whether Zn41–O229, O136–Hf146, Hf170–O232, Hf172–O242, Hf176–O221, Zn60–O109, O136–Hf171, Hf163–O232 and Hf173–O229 change, so some of the functionals' spread may come from that."], "conventions": "The reaction energy is the end's less the start's. Each is this route's own local minimum, with the reactants or the products side by side, and their lowest form can lie well under it. Atoms keep their numbers in the clean stack, but for added ones and the site's own H, which follow those, and z runs across the layers. Each near atom is given in one periodic image, so a bond may cross the cell's edge. An IAO charge is an atom's charge in our DFT code's intrinsic atomic orbitals. This thin cell's gap is wider than the bulk's, so it can hold a carrier on atoms that it would leave in a thick layer.", "bonds_in_HSE06": {"broken": ["Zn41–O229", "O136–Hf146", "Hf170–O232", "Hf172–O242", "Hf176–O221", "O182–H261"], "formed": ["Ga15–O182", "Zn60–O109", "O82–H261", "O136–Hf171", "Hf163–O232", "Hf173–O229"]}, "barrier_eV": {"HSE06": 0.25, "HISS": 0.3, "r²SCAN": 0.19}, "reverse_barrier_eV": {"HSE06": 0.62, "HISS": 0.54, "r²SCAN": 0.58}, "reaction_energy_eV": {"HSE06": -0.37, "HISS": -0.24, "r²SCAN": -0.39}, "agreement_of_the_functionals": {"spread_of_the_barrier": "0.11 eV, or 44% of HSE06's barrier", "all_give_the_reaction_energy_one_sign": true}, "paths": {"HSE06": {"distance_along_it_angstrom": [0.0, 0.52, 1.68, 2.57, 3.69, 4.74, 5.77], "uncorrected_energy_eV": [0.0, 0.25, 0.14, -0.04, -0.03, -0.25, -0.36], "lengths_angstrom": {"Ga15–O182": [2.88, 2.84, 2.57, 2.1, 2.04, 2.02, 2.02], "Zn41–O229": [2.15, 2.14, 2.14, 2.18, 2.51, 3.37, 3.43], "Zn60–O109": [2.58, 2.6, 2.51, 2.38, 2.3, 2.21, 2.18], "O82–H261": [1.68, 1.15, 0.97, 0.99, 0.98, 0.98, 0.98], "O136–Hf146": [2.31, 2.33, 2.35, 2.4, 3.06, 3.24, 3.34], "O136–Hf171": [3.29, 3.25, 3.2, 3.15, 2.56, 2.33, 2.25], "Hf163–O232": [3.0, 3.0, 3.0, 3.02, 2.86, 2.75, 2.59], "Hf170–O232": [2.79, 2.75, 2.74, 2.66, 2.92, 3.14, 3.43], "Hf172–O242": [2.32, 2.33, 2.32, 2.29, 2.41, 2.73, 3.27], "Hf173–O229": [3.37, 3.35, 3.32, 3.28, 2.88, 2.3, 2.22], "Hf176–O221": [2.42, 2.41, 2.43, 2.42, 2.52, 2.74, 3.05], "O182–H261": [0.99, 1.27, 2.19, 2.57, 2.57, 2.56, 2.57]}}, "r²SCAN": {"distance_along_it_angstrom": [0.0, 0.56, 0.95, 1.38, 1.82, 2.29, 2.71], "uncorrected_energy_eV": [0.0, 0.19, 0.09, -0.04, -0.24, -0.37, -0.4], "lengths_angstrom": {"Ga15–O182": [2.72, 2.64, 2.56, 2.32, 2.1, 2.02, 1.99], "O82–H261": [1.64, 1.17, 1.01, 0.98, 0.97, 0.98, 0.99], "O182–H261": [1.0, 1.27, 1.6, 1.86, 2.13, 2.43, 2.55]}}}, "hydrogen's_vibrations_in_r²SCAN": {"moving_atoms_with_all_others_held": ["H261"], "harmonic_modes_per_cm": {"start": [949, 1146, 2912], "top": ["653i", 1283, 1587], "end": [883, 1162, 3155]}, "zero_point_energy_to_add_eV": {"barrier": {"H": -0.133, "D": -0.094}, "reverse_barrier": {"H": -0.144, "D": -0.102}, "reaction_energy": {"H": 0.012, "D": 0.008}}}, "rates": {"about": "Estimates as (kT/h) exp(−barrier/kT), with any zero-point term above, and with no entropy or tunnelling. They are for atoms that already lie as at that end, so the supply of a reactant isn't in them. A barrier under 0.15 eV has none, nor has a path with no top between its ends, or an end that is held or that lies over a dip. The isotope ratio is from the harmonic partition functions of the modes above. An error of 0.1 eV is a factor of 18 at 125 °C, and of 6 at 400 °C.", "forward at 125 °C": {"log10_per_second": {"HISS": 10.8}, "rate_over_that_with_D_for_every_moving_H": 3.3}, "forward at 400 °C": {"log10_per_second": {"HISS": 11.9}, "rate_over_that_with_D_for_every_moving_H": 2.1}, "reverse at 125 °C": {"log10_per_second": {"HSE06": 6.9, "HISS": 7.9, "r²SCAN": 7.4}, "spread_in_decades": 1.0, "rate_over_that_with_D_for_every_moving_H": 3.7}, "reverse at 400 °C": {"log10_per_second": {"HSE06": 9.6, "HISS": 10.2, "r²SCAN": 9.9}, "spread_in_decades": 0.6, "rate_over_that_with_D_for_every_moving_H": 2.3}}, "electrons_in_HSE06": {"gap of amorphous InGaZnO₄, eV": 2.62, "start": {"iao_charges": {"H261": 0.35, "O82": -1.07, "O182": -0.82}}, "top": {"iao_charges": {"H261": 0.34, "O82": -0.96, "O182": -0.89}}, "end": {"iao_charges": {"H261": 0.35, "O82": -0.89, "O182": -0.9}}}, "ends_in_HSE06": {"start": [{"atom": "H261", "bonds_angstrom": {"O182": 0.988}}, {"atom": "O82", "bonds_angstrom": {"Ga15": 1.813, "Zn60": 1.919, "Zn58": 2.066}, "bond_angles_degrees": [91.1, 123.0, 132.7]}, {"atom": "O182", "bonds_angstrom": {"H261": 0.988, "Hf171": 2.171, "Hf143": 2.201}, "bond_angles_degrees": [108.1, 112.4, 131.4]}], "end": [{"atom": "H261", "bonds_angstrom": {"O82": 0.984}}, {"atom": "O82", "bonds_angstrom": {"H261": 0.984, "Ga15": 1.904, "Zn60": 2.021}, "bond_angles_degrees": [99.4, 106.3, 115.3]}, {"atom": "O182", "bonds_angstrom": {"Ga15": 2.015, "Hf143": 2.094, "Zn55": 2.178, "Hf171": 2.266}, "bond_angles_degrees": [94.8, 102.2, 102.8, 104.5, 105.4, 142.5]}]}, "near_atoms_in_HSE06_angstrom": {"start": {"H261": [0.16, -0.1, 0.25], "O82": [-0.69, 0.28, -1.15], "O182": [0.62, -0.49, 1.03], "Ga15": [-0.47, -1.5, -1.43], "Zn55": [2.31, 0.91, 0.33], "Zn60": [-2.16, 1.01, -0.16], "O109": [-0.57, 1.77, 1.73], "Hf171": [-0.29, 0.09, 2.92], "O195": [0.54, -2.73, -0.47], "O63": [1.44, 2.46, -0.51], "O237": [-2.06, -2.21, -0.81], "Hf143": [1.59, -2.45, 1.31], "O76": [3.03, -0.23, -1.01], "Zn58": [-0.68, 1.9, -2.42], "O259": [-1.53, 2.85, -0.81], "Hf147": [0.04, 3.47, 0.51], "O218": [-0.06, -1.88, -3.18], "O136": [2.72, 1.18, 2.21], "O129": [0.86, -1.78, 3.18], "O190": [-1.74, -1.38, 3.2], "O84": [3.3, -1.44, 1.49], "O132": [0.81, 1.74, -3.67], "Hf170": [-2.32, 2.61, 2.65], "Zn41": [4.5, -0.92, -0.01], "O242": [-1.3, 4.24, 1.92], "Hf173": [3.11, 3.02, 2.69], "Hf146": [4.3, -0.37, 2.87], "O229": [5.1, 0.72, 1.24], "O232": [-0.45, 3.31, 4.59], "Hf172": [0.29, 4.77, 3.53], "Hf163": [-2.66, 5.19, 5.33], "O221": [4.33, -4.32, 5.56], "Hf176": [3.18, -3.88, 7.65]}, "top, those over 0.1 Å from the start": {"H261": [0.0, 0.0, 0.0], "O82": [-0.59, 0.23, -0.97], "Zn55": [2.18, 0.83, 0.35], "Zn58": [-0.67, 2.09, -2.47]}, "end, those over 0.1 Å from the start": {"H261": [-0.12, 1.05, -1.0], "O82": [-0.85, 0.49, -1.33], "O182": [0.46, -0.74, 0.74], "Ga15": [-0.32, -1.31, -1.03], "Zn55": [1.95, 0.77, 0.25], "Zn60": [-2.33, 1.16, -0.12], "O109": [-0.95, 1.68, 1.47], "Hf171": [-0.09, 0.17, 2.74], "O195": [0.59, -2.94, -0.56], "O63": [1.01, 2.38, -0.67], "O237": [-2.02, -2.0, -0.62], "O76": [2.81, -0.13, -1.18], "Zn58": [-0.86, 2.37, -2.65], "O259": [-1.78, 2.92, -0.97], "Hf147": [-0.2, 3.48, 0.55], "O218": [-0.05, -1.69, -2.91], "O136": [1.78, 1.25, 2.1], "O129": [1.03, -1.75, 3.16], "O190": [-1.55, -1.38, 3.14], "O84": [3.3, -1.33, 1.36], "O132": [0.72, 1.91, -3.72], "Hf170": [-2.67, 2.45, 2.56], "Zn41": [4.07, -1.32, -0.48], "O242": [-1.86, 4.07, 1.65], "Hf173": [3.1, 2.72, 2.58], "Hf146": [4.48, -0.59, 2.83], "O229": [4.53, 1.24, 1.75], "O232": [-0.39, 3.48, 4.92], "Hf172": [0.56, 4.74, 3.75], "Hf163": [-2.4, 5.08, 5.27], "O221": [4.6, -4.65, 5.16], "Hf176": [3.18, -3.95, 7.77]}}, "run_times": ["r²SCAN relaxation in our DFT code (260 atoms): 120 s on 16 vCPUs (AMD EPYC).", "r²SCAN single point with a search for lower states in our DFT code, 4 runs (260 to 261 atoms): 162 to 250 s each on 32 vCPUs (AMD EPYC).", "sketches of the reaction's routes from a model of springs, 2 runs: 4 to 6 s each on 2 vCPUs (AMD EPYC).", "searches for saddles and their ends with a learned potential, and not DFT, 2 runs (261 atoms): 18 to 47 s each on one shared H100.", "r²SCAN single point in our DFT code, 10 runs (261 atoms): 85 to 107 s each on 16 vCPUs (AMD EPYC).", "r²SCAN relaxation of a reaction's end in our DFT code, 24 runs (261 atoms): 164 to 349 s each on 16 vCPUs (AMD EPYC, Intel Xeon).", "r²SCAN elastic band in our DFT code, 3 runs (261 atoms): 682 to 864 s each on 32 vCPUs (AMD EPYC).", "HSE06 relaxation in our DFT code (260 atoms): 395 s on 32 vCPUs (AMD EPYC).", "HSE06 single point with a search for lower states in our DFT code (260 atoms): 70 s on one H100.", "HSE06 relaxation of a reaction's end in our DFT code (261 atoms): 47 s on one H100.", "HSE06 relaxation of a reaction's end in our DFT code (261 atoms): 28 s on one H200.", "HSE06 elastic band in our DFT code (261 atoms): 133 s on one H200.", "HSE06 single point with a search for lower states in our DFT code, 3 runs (261 atoms): 60 to 62 s each on one H200.", "HISS single point with a search for lower states in our DFT code (261 atoms): 90 s on one H100.", "HISS single point with a search for lower states in our DFT code, 3 runs (260 to 261 atoms): 78 to 98 s each on one H200.", "r²SCAN displacements of hydrogen in our DFT code, 3 runs (261 atoms): 316 to 387 s each on 16 vCPUs (AMD EPYC).", "search of the reaction's routes with the learned potential PET-MAD (261 atoms): 670 s on 16 vCPUs (AMD EPYC)."]}